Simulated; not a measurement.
{"material": "Fe(110) on Mo₂N(101) (anti-anatase structure)", "family": "metal films on ceramics with which they would react", "design": {"metal": "Fe(110)", "substrate": "Mo2N(101)"}, "interface": "Fe(110) on Mo₂N(101) (anti-anatase structure)", "metal_structure": "bcc", "model": "A clean film on a clean face, at 0 K. It is strained to a common cell with at least six of its atoms to a layer, and never to a smaller one or a multiple of that, even where the two lattices match, so it usually meets the face at many different sites. The work of adhesion is the work to part them, or twice the metal's surface energy if that is less. The contact angle follows from it by the Young–Dupré equation.", "method": "r²SCAN+rVV10 with PAW at 450 eV, in the DFT code. The learned potential PET-MAD searched for the face's reconstruction and the film's placing, and DFT relaxed the lowest that it found, with the ceramic's lower half held and the film's outer layers rigid. There is no dipole correction. Each material's crystal and surface energy, and an insulator's band edges, were calculated once beforehand, and aren't among this design's timed runs.", "check_against_measurements": {"summary": "This method failed its check. On 45 pairs that would react, changes in the work of adhesion were 1.3 J/m² from those of liquid drops, mostly read at second hand, where 0.45 was allowed and predicting none gives 0.94. Under half of the large changes had the right sign. The drops' works were divided by 0.78, for temperature. A real drop lies on the products of its reaction, while this film lies on the unreacted crystal. The angle was not scored, and the height and any barrier are unchecked.", "properties": {}}, "warnings": ["PET-MAD has no spin and distorts iron films, so this placing is little better than random. A defect left in the film can lower the work by about 0.25 J/m².", "The pair was screened for reactions by a potential with no spin, which can miss this metal's."], "caution": "Some of these results are doubtful; see the notes after them.", "work_of_adhesion_J_per_m2": 4.08, "work_to_part_J_per_m2": 4.08, "work_to_part_before_sides_relax_J_per_m2": 4.68, "work_to_part_by_PET_MAD_J_per_m2": 4.46, "given_back_as_sides_relax_J_per_m2": {"film": 0.1, "ceramic": 0.5}, "contact_angle_degrees": 64, "metal_surface_energy_J_per_m2": 2.84, "ceramic_surface_energy_mean_of_both_faces_J_per_m2": 2.63, "first_layer_above_highest_ceramic_atom_angstrom": 1.45, "first_layer_to_nearest_ceramic_atom": {"Fe–Mo": {"least_angstrom": 2.38, "mean_angstrom": 2.6, "film_atoms": 10, "film_atoms_near_the_least": 9, "near_means_within_angstrom": 0.35}, "Fe–N": {"least_angstrom": 1.93, "mean_angstrom": 2.25, "film_atoms": 10, "film_atoms_near_the_least": 7, "near_means_within_angstrom": 0.35}}, "in_the_top_angstrom_of_a_cell_of_the_bare_face": "1 N and 1 Mo", "area_angstrom2": 57.2, "film_principal_strains": [0.0127, -0.0203], "angle_as_laid_between_film_shortest_in_plane_bond_and_face_shortest_repeat_degrees": 46.6, "k_mesh": [5, 2, 1], "crystals": ["Mo₂N is indexed in I41/amd, with a = 4.248 Å, c = 7.903 Å, as DFT relaxed it. It started from the Crystallography Open Database's entry 1541975, which PET-MAD relaxed first."], "structure_relaxed_by_PET_MAD": {"cell_angstrom": [[-3.146, 3.839, 0.0], [-8.599, -7.678, 0.0], [0.0, 0.0, 28.352]], "elements": ["Mo", "Mo", "Mo", "N", "N", "N", "N", "N", "N", "Mo", "Mo", "Mo", "Mo", "Mo", "Mo", "Mo", "Mo", "Mo", "Mo", "Mo", "Mo", "N", "N", "N", "N", "N", "N", "Mo", "Mo", "Mo", "Mo", "Mo", "Mo", "Mo", "Mo", "Mo", "Mo", "Mo", "Mo", "N", "N", "N", "N", "N", "N", "Mo", "Mo", "Mo", "Mo", "Mo", "Mo", "Mo", "Mo", "Mo", "Fe", "Fe", "Fe", "Fe", "Fe", "Fe", "Fe", "Fe", "Fe", "Fe", "Fe", "Fe", "Fe", "Fe", "Fe", "Fe", "Fe", "Fe", "Fe", "Fe", "Fe", "Fe", "Fe", "Fe", "Fe", "Fe", "Fe", "Fe", "Fe", "Fe", "Fe", "Fe", "Fe", "Fe", "Fe", "Fe", "Fe", "Fe", "Fe", "Fe"], "positions_angstrom": [[-7.178, -3.659, 5.693], [-0.397, 0.18, 5.693], [-5.361, 0.18, 5.693], [-6.268, -1.743, 5.5], [-8.086, -5.582, 5.5], [-4.451, 2.096, 5.5], [-8.862, -2.866, 6.407], [-2.081, 0.973, 6.407], [-3.898, -2.866, 6.407], [-7.908, -0.969, 6.519], [-9.726, -4.809, 6.519], [-2.945, -0.969, 6.519], [-7.304, -5.95, 7.386], [-3.668, 1.728, 7.386], [-5.486, -2.111, 7.386], [-7.795, -3.372, 8.244], [-1.014, 0.467, 8.244], [-5.978, 0.467, 8.244], [-5.272, -4.564, 9.161], [-10.236, -4.564, 9.161], [-3.454, -0.724, 9.161], [-9.44, -2.593, 9.241], [-2.659, 1.246, 9.241], [-4.477, -2.593, 9.241], [-6.956, -3.756, 10.17], [-0.175, 0.083, 10.17], [-5.139, 0.083, 10.17], [-6.135, -1.795, 10.222], [-7.953, -5.634, 10.222], [-4.318, 2.044, 10.222], [-8.666, -2.962, 11.177], [-1.866, 0.893, 11.132], [-3.667, -2.964, 11.172], [-5.974, -4.243, 12.043], [-10.91, -4.231, 12.049], [-4.196, -0.352, 12.055], [-6.8, -1.531, 12.791], [-8.504, -5.367, 12.924], [-1.849, -1.451, 12.827], [-7.658, -3.433, 12.992], [-0.86, 0.394, 12.93], [-5.8, 0.39, 13.059], [-9.07, -1.558, 15.854], [-2.875, 2.11, 15.763], [-5.022, -1.363, 15.313], [-9.246, -2.646, 14.039], [-2.481, 1.278, 13.821], [-4.399, -2.752, 13.823], [-6.824, -3.851, 14.848], [-11.973, -3.881, 14.827], [-4.932, 0.712, 15.058], [-7.004, -1.14, 15.443], [-9.305, -5.109, 15.427], [-3.045, -0.992, 15.261], [-10.521, -1.386, 16.995], [-12.027, 0.681, 16.796], [-12.361, -2.833, 17.349], [-10.787, -4.687, 17.341], [-14.76, -3.12, 16.99], [-13.134, -5.126, 16.976], [-16.605, -4.855, 17.193], [-18.117, -2.88, 17.293], [-18.301, -6.607, 17.415], [-16.748, -8.402, 17.441], [-9.782, -0.71, 19.075], [-8.169, -2.626, 19.022], [-12.085, -1.022, 18.869], [-10.496, -2.966, 18.872], [-14.019, -2.509, 19.079], [-12.533, -4.433, 19.11], [-14.841, -4.845, 18.81], [-13.242, -6.8, 18.788], [-18.136, -4.623, 18.928], [-16.558, -6.522, 18.938], [-9.421, -2.281, 20.833], [-10.994, -0.361, 20.833], [-11.77, -3.049, 20.833], [-10.197, -4.968, 20.833], [-14.119, -3.817, 20.833], [-12.546, -5.736, 20.833], [-14.895, -6.504, 20.833], [-16.468, -4.585, 20.833], [-17.244, -7.272, 20.833], [-15.671, -9.192, 20.833], [-9.033, -0.937, 22.852], [-7.46, -2.857, 22.852], [-11.382, -1.705, 22.852], [-9.809, -3.625, 22.852], [-13.731, -2.473, 22.852], [-12.158, -4.393, 22.852], [-14.507, -5.16, 22.852], [-12.934, -7.08, 22.852], [-16.856, -5.928, 22.852], [-15.283, -7.848, 22.852]]}, "structure_relaxed_by_DFT": {"cell_angstrom": [[-3.146, 3.839, 0.0], [-8.599, -7.678, 0.0], [0.0, 0.0, 28.352]], "elements": ["Mo", "Mo", "Mo", "N", "N", "N", "N", "N", "N", "Mo", "Mo", "Mo", "Mo", "Mo", "Mo", "Mo", "Mo", "Mo", "Mo", "Mo", "Mo", "N", "N", "N", "N", "N", "N", "Mo", "Mo", "Mo", "Mo", "Mo", "Mo", "Mo", "Mo", "Mo", "Mo", "Mo", "Mo", "N", "N", "N", "N", "N", "N", "Mo", "Mo", "Mo", "Mo", "Mo", "Mo", "Mo", "Mo", "Mo", "Fe", "Fe", "Fe", "Fe", "Fe", "Fe", "Fe", "Fe", "Fe", "Fe", "Fe", "Fe", "Fe", "Fe", "Fe", "Fe", "Fe", "Fe", "Fe", "Fe", "Fe", "Fe", "Fe", "Fe", "Fe", "Fe", "Fe", "Fe", "Fe", "Fe", "Fe", "Fe", "Fe", "Fe", "Fe", "Fe", "Fe", "Fe", "Fe", "Fe"], "positions_angstrom": [[-7.178, -3.659, 5.693], [-0.397, 0.18, 5.693], [-5.361, 0.18, 5.693], [-6.268, -1.743, 5.5], [-8.086, -5.582, 5.5], [-4.451, 2.096, 5.5], [-8.862, -2.866, 6.407], [-2.081, 0.973, 6.407], [-3.898, -2.866, 6.407], [-7.908, -0.969, 6.519], [-9.726, -4.809, 6.519], [-2.945, -0.969, 6.519], [-7.304, -5.95, 7.386], [-3.668, 1.728, 7.386], [-5.486, -2.111, 7.386], [-7.795, -3.372, 8.244], [-1.014, 0.467, 8.244], [-5.978, 0.467, 8.244], [-5.272, -4.564, 9.161], [-10.236, -4.564, 9.161], [-3.454, -0.724, 9.161], [-9.44, -2.593, 9.241], [-2.659, 1.246, 9.241], [-4.477, -2.593, 9.241], [-6.956, -3.756, 10.17], [-0.175, 0.083, 10.17], [-5.139, 0.083, 10.17], [-6.135, -1.795, 10.222], [-7.953, -5.634, 10.222], [-4.318, 2.044, 10.222], [-8.659, -2.969, 11.173], [-1.846, 0.878, 11.107], [-3.666, -2.97, 11.191], [-5.934, -4.261, 12.002], [-10.896, -4.235, 12.017], [-4.219, -0.328, 12.055], [-6.763, -1.559, 12.765], [-8.402, -5.427, 12.945], [-1.858, -1.436, 12.796], [-7.603, -3.493, 12.973], [-0.834, 0.382, 12.918], [-5.828, 0.402, 13.108], [-8.948, -1.663, 15.834], [-2.91, 2.029, 15.818], [-5.011, -1.182, 15.514], [-9.152, -2.721, 14.084], [-2.465, 1.335, 13.75], [-4.452, -2.695, 13.94], [-6.695, -3.969, 14.818], [-12.006, -3.938, 14.83], [-4.934, 0.975, 15.017], [-6.986, -1.15, 15.258], [-9.413, -5.052, 15.32], [-3.074, -0.747, 15.188], [-10.298, -1.548, 17.207], [-11.733, 0.459, 17.102], [-12.423, -2.519, 17.373], [-10.834, -4.338, 17.344], [-14.732, -3.155, 17.292], [-13.182, -5.104, 17.246], [-17.038, -4.073, 17.319], [-18.635, -2.218, 17.238], [-17.963, -6.589, 17.321], [-16.474, -8.506, 17.445], [-9.697, -0.292, 19.336], [-8.131, -2.238, 19.346], [-12.032, -1.04, 19.293], [-10.462, -2.97, 19.326], [-14.354, -1.872, 19.355], [-12.782, -3.798, 19.357], [-15.128, -4.552, 19.311], [-13.559, -6.47, 19.319], [-19.057, -3.362, 19.365], [-17.507, -5.3, 19.346], [-10.025, -1.662, 21.367], [-11.598, 0.258, 21.367], [-12.374, -2.43, 21.367], [-10.801, -4.35, 21.367], [-14.723, -3.198, 21.367], [-13.15, -5.117, 21.367], [-15.499, -5.885, 21.367], [-17.072, -3.966, 21.367], [-17.848, -6.653, 21.367], [-16.275, -8.573, 21.367], [-9.637, -0.318, 23.386], [-8.064, -2.238, 23.386], [-11.986, -1.086, 23.386], [-10.413, -3.006, 23.386], [-14.335, -1.854, 23.386], [-12.762, -3.774, 23.386], [-15.111, -4.542, 23.386], [-13.538, -6.461, 23.386], [-17.46, -5.309, 23.386], [-15.887, -7.229, 23.386]]}, "notes_on_the_results": {"warnings": ["The first layer's atoms have moved sideways against one another by 0.9 Å in rms, so that layer has turned or rearranged under the rest of the film, and the results are for that structure. In PET-MAD this placing takes 4.46 J/m² to part, against a median of 4.27 for all 16.", "Relaxed from where they part, the two sides would give 4.20 J/m². The work to part is less, since a side lies lower when it's relaxed as it was first made.", "By PET-MAD's energies of known phases, these two would react, by 0.05 eV an atom. This is their contact before any new phase has grown."]}, "run_times": ["search of a film's placings with PET-MAD (94 atoms): 125 s on 16 vCPUs (AMD EPYC).", "r²SCAN+rVV10 relaxation of a slab, 7 runs (40 to 94 atoms): 183 to 4,977 s each on 16 vCPUs (Intel Xeon).", "r²SCAN+rVV10 relaxation of a slab, 2 runs (94 atoms): 2,959 to 4,872 s each on 16 vCPUs (Intel Xeon)."]}